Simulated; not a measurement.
{"formula": "Rb8Fe2O7", "space_group": "P2_1/c", "property": "surface energy and band edges", "of": {"face": "(0 1 0)", "termination": "Rb, with Rb at 0.36 Å, O at 0.60 Å, FeO2 at 1.93 Å, Rb at 2.27 Å, Rb at 3.59 Å, O at 3.67 Å, Rb at 3.75 Å, Rb at 5.07 Å, FeO2 at 5.41 Å, O at 6.73 Å, Rb at 6.98 Å, Rb at 7.34 Å, Rb at 8.70 Å, Rb at 9.05 Å, O at 9.30 Å, FeO2 at 10.62 Å, Rb at 10.96 Å and Rb at 12.28 Å beneath it as cut"}, "method": {"name": "r²SCAN+U (U = 2.5 eV on Fe) on a slab, with HSE06 for the band edges that are marked so", "program": "dft", "known_error": "Magnets with a gap are untested, and on ten faces of other crystals ionisation energies were on average 0.8 eV too low in r²SCAN and 0.4 eV off in HSE06, and up to 1.7 and 1.1 too low. No slab in those tests had a U."}, "notes": ["The slab was started in the crystal's magnetic order, and no other was tried at the face.", "The moments are sizes, for each element's outermost atoms, however deep those lie. Each is within a sphere whose radius is about 0.4 of its atom's shortest bond, so a change in that bond at the face changes the value by that alone.", "The cut breaks 14.2 Rb–O (2.71 to 3.47 Å) bonds per nm², for the two new faces together.", "With a U, the d or f electrons at a face may have several states, and no other was sought.", "The slab is bare and stoichiometric. A learned potential (PET-OMat) chose its cut and starting positions, from which r²SCAN+U relaxed it, with its middle held. A reconstruction may have been missed.", "The remaining notes are on the crystal's structure and ground state.", "In our tests on oxides, the gap in r²SCAN with a U missed measured ones by 0.5 eV on average, and was about as often too wide as too narrow.", "r²SCAN+U can choose the wrong magnetic order, or give one to a crystal that really has none."], "values": {"surface_energy_J_per_m2": 0.33, "ionisation_energy_eV": 1.85, "electron_affinity_eV": -0.2, "ionisation_energy_hse06_eV": 2.47, "electron_affinity_hse06_eV": -0.44, "tensile_surface_stress_averaged_over_directions_N_per_m": 0.6, "outer_atoms_move_out_from_slab_middle_A": {"Rb": -0.17}, "moment_within_spheres_of_topmost_atoms_μB": {"Fe": 3.69}, "their_moment_within_spheres_in_the_crystal_μB": {"Fe": 3.7}}, "structure": {"cell": {"a": 6.975, "b": 17.394, "c": 6.916, "beta": 118.98}, "sites": [["Rb", "4e", 0.2188, 0.1904, 0.4533], ["Rb", "4e", 0.2293, 0.5046, 0.9601], ["Rb", "4e", 0.235, 0.7109, 0.9507], ["Rb", "4e", 0.3623, 0.0806, 0.0051], ["Fe", "4e", 0.142, 0.5965, 0.5012], ["O", "2a", 0, 0, 0], ["O", "4e", 0.0425, 0.1763, 0.9956], ["O", "4e", 0.1651, 0.6042, 0.2398], ["O", "4e", 0.4197, 0.5997, 0.7586]], "relaxed_in": "r²SCAN+U (U = 2.5 eV on Fe)", "starting_structure": "a calculated one from the Materials Project", "slab": {"atoms": 136, "thickness_A": 34.8, "surface_cell": {"a": 6.97, "b": 12.1, "gamma": 88.7}}}, "ground_state": {"method": "r²SCAN+U", "program": "dft", "energy_above_hull_meV_per_atom": 0, "magnetic_order": "antiferromagnetic"}, "notes_on_the_results": {"notes": ["The slab's lowest empty level lies 0.7 eV below the crystal's conduction band. It isn't counted as a state of the face, since it is bound by under 0.7 eV, if at all, and so probably spreads into the vacuum."]}, "run_times": {"this_property": ["The learned potential PET-OMat, first guess at the structure, which DFT may not use (68 atoms): 13 s on 4 vCPUs (Intel Xeon).", "The learned potential PET-OMat, screening and relaxations of candidate slabs, 6 runs: from 14 s (at most 96 atoms) to 11 min (at most 200 atoms, 6 faces) on 16 vCPUs, summing to 28 min.", "r²SCAN+U relaxation in a fixed cell, 6 runs (spin-polarised, cell with vacuum): from 4.2 min (68 atoms, 6 k-points, 6 steps) to 19 min (136 atoms, 2 k-points, 11 steps) on 16 vCPUs (Intel Xeon), summing to 68 min.", "r²SCAN+U relaxation in a fixed cell, 5 runs (spin-polarised, cell with vacuum): from 11 min (204 atoms, 4 k-points, 7 steps) to 47 min (204 atoms, 4 k-points, 14 steps) on 32 vCPUs, summing to 2.3 h.", "r²SCAN+U single point, 18 runs (spin-polarised): from 35 s (68 atoms, 6 k-points, cell with vacuum) to 26 min (204 atoms, 4 k-points, cell with vacuum) on 16 vCPUs, summing to 3.0 h.", "r²SCAN+U single point, 7 runs (spin-polarised, cell with vacuum): from 12 min (204 atoms, 6 k-points) to 90 min (204 atoms, 12 k-points) on 32 vCPUs (Intel Xeon), summing to 5.0 h.", "r²SCAN+U single point with band energies, 2 runs (6 k-points, spin-polarised): 61 s (68 atoms, bands at 1 k-point) and 15 min (136 atoms, bands at 17 k-points, cell with vacuum) on 16 vCPUs (Intel Xeon).", "r²SCAN+U single point with band energies, 3 runs (204 atoms, 6 k-points, spin-polarised, cell with vacuum): from 23 min to 43 min (both of those: bands at 10 k-points) on 32 vCPUs (Intel Xeon), summing to 94 min.", "HSE06 single point with band energies (68 atoms, 4 k-points, bands at 1 k-point, spin-polarised): 4.2 min on 32 vCPUs (AMD EPYC).", "HSE06 single point, 3 runs (2 k-points, spin-polarised, cell with vacuum): from 2.9 min (68 atoms) to 24 min (136 atoms) on 16 vCPUs, summing to 37 min.", "HSE06 single point, out of memory, 2 runs (136 atoms, spin-polarised, cell with vacuum): 19 s (4 k-points) and 25 s (2 k-points) on 16 vCPUs.", "Together these used 374 vCPU-hours.", "These runs were for 5 cuts of its faces together."]}}